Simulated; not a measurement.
{"formula": "WB", "space_group": "I4_1/amd", "property": "relaxed structure and ground state", "method": {"name": "optB88-vdW", "program": "VASP 6.6.1", "in_general": "The crystal is relaxed with density functional theory in VASP, a plane-wave PAW code, using optB88-vdW, a nonlocal van der Waals functional, with spin. DFT starts from a learned potential's guess (PET-MAD or PET-OMat) where that lies near the starting structure, and from the starting structure too where the guess goes far. A few collinear magnetic orders are tried wherever a moment survives, and the relaxation keeps the starting symmetry unless such an order lowers it. All this is at 0 K, for perfectly ordered crystals, without zero-point energy, spin–orbit coupling or a Hubbard U. VASP gives the energies, forces and stresses, and our own optimiser moves the atoms and the cell, with the stress corrected for the finite cutoff."}, "structure": {"origin_choice": 2, "cell": {"a": 3.147, "c": 16.999}, "sites": [["W", "8e", 0, 0.25, 0.0721], ["B", "8e", 0, 0.25, 0.2188]], "relaxed_in": "optB88-vdW", "starting_structure": "a measured one from the Crystallography Open Database", "before_relaxation": {"space_group": "I4_1/amd", "origin_choice": 2, "cell": {"a": 3.115, "c": 16.93}, "sites": [["W", "8e", 0, 0.25, 0.072], ["B", "8e", 0, 0.25, 0.227]]}}, "values": {"volume_Å3_per_atom": 10.52, "density_g_per_cm3": 15.36, "formation_energy_eV_per_atom": -0.302, "band_gap_eV": 0.0, "magnetic_order": "none"}, "measured": ["Measured at an unlisted temperature: a = 3.115 Å and c = 16.930 Å (Wyckoff, Crystal Structures, volume 1, 1963; COD 9008954). The relaxed volume is 2.5% larger. In the measured cell, the relaxed fractional coordinates put every atom within 0.14 Å of its measured place. One B atom's 2 nearest B in the measured crystal lie at a mean of 1.74 Å, and in the relaxed one the same atoms lie at a mean of 1.90 Å. Either the calculation or the measurement may be at fault, since published coordinates are often much less sure than the cell."], "notes_on_the_results": {"notes": ["Relaxed WB: space group I4_1/amd, 8 atoms in the primitive cell, 10.52 Å³ per atom, 15.36 g/cm³", "Neighbours: W has 7 B (4 at 2.33, 2 at 2.36 and 1 at 2.49 Å) and 10 W (4 at 2.86, 2 at 2.91 and 4 at 3.15 Å). B has 2 B at 1.90 Å (112° apart) and 7 W (4 at 2.33, 2 at 2.36 and 1 at 2.49 Å).", "Formation energy: −0.302 eV per atom, from bcc W (space group Im-3m) and α-rhombohedral B (space group R-3m).", "Magnetism: no moments. No lower state came from starting with parallel spins.", "Band gap (optB88-vdW): none, so it is a metal. The density of states at the Fermi level, averaged over about 0.1 eV, is 0.31 per eV per atom."]}, "run_times": {"this_calculation": ["VASP, optB88-vdW single point, 4 runs (8 atoms): from 22 s (64 k-points, spin-polarised, light settings) to 52 s (675 k-points) on 16 vCPUs, summing to 2.3 min.", "The learned potential PET-OMat, finite-difference Hessian to precondition DFT's relaxation, 2 runs (8 atoms): 7 to 8 s each on 4 vCPUs (AMD EPYC).", "VASP, optB88-vdW relaxation, 2 runs (8 atoms): 70 s (256 k-points, 4 steps) and 94 s (675 k-points, 3 steps) on 16 vCPUs (Intel Xeon).", "VASP, optB88-vdW single point with band energies (8 atoms, 675 k-points, bands at 157 k-points): 66 s on 16 vCPUs (Intel Xeon).", "Together these used 99 vCPU-minutes."]}}